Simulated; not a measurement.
{"formula": "SrRhCuZn", "space_group": "R3m", "property": "optical response and colour of a metal", "method": {"name": "r²SCAN", "program": "dft", "known_error": "In our tests on 21 metals, its reflectance near 633 nm missed the measured one by 4 percentage points in the median, but by 19 to 28 in copper, TiN and AuAl₂, and in an earlier test by 38 in VN."}, "notes": ["The spectrum is that of independent particles, without local fields or spin–orbit coupling. The free electrons' damping isn't calculated, but taken as 0.1 eV. The transitions between bands are smeared by 0.1 eV, and their lifetimes, which would smooth peaks and dips, are left out.", "A reflectance is a flat surface's at normal incidence, and the colour is that of its mirror reflection in daylight. They and ε are means over polarisations. The film is free-standing and has that mean ε, and the sunlight is AM1.5G. The sphere is far smaller than the wavelength, and a value for a range is a mean over photon energy.", "r²SCAN puts the filled d bands of Cu too high, so any transitions from them begin too low, in a true metal by some tenths of an eV.", "The lowest plasmon is taken as the first energy at which ε₁ rises through zero with an ε₂ under 2, or under 5 if that zero is sharp. The strongest peak of energy loss can lie far higher."], "structure": {"cell": {"a": 4.299, "c": 15.722}, "sites": [["Sr", "3a", 0, 0, 0], ["Rh", "3a", 0, 0, 0.1902], ["Cu", "3a", 0, 0, 0.813], ["Zn", "3a", 0, 0, 0.5044]], "relaxed_in": "r²SCAN", "starting_structure": "a calculated one from the Alexandria database"}, "values": {"unscreened_plasma_energy_of_free_electrons_eV": 4.64, "least_unscreened_plasma_energy_over_polarisations_eV": 3.21, "polarisation_of_plasmon_and_onset": "across c", "lowest_plasmon_eV": 6.29, "interband_onset_eV": null, "reflectance_percent": {"450 nm": 49, "550 nm": 52, "633 nm": 52, "650 nm": 52}, "permittivity_at_633_nm": {"ε1": -3.0, "ε2": 14}, "interband_ε2": {"0.5 eV": 51, "0.75 eV": 22, "1 eV": 17, "1.25 eV": 15, "1.5 eV": 13, "2 eV": 14, "3 eV": 7.9, "5 eV": 3.3}, "plasmonic_quality_−ε1/ε2_at_633_nm": 0.21, "colour_CIELAB": {"L*": 78, "a*": -2, "b*": 3, "C*": 4}, "sunlight_absorbed_by_an_opaque_piece_percent": 43, "daylight_through_a_10_nm_film_percent": 34, "width_of_hyperbolic_range_eV": 0.0, "absorption_of_a_small_sphere_in_water_um2_per_um3": {"400 to 700 nm": 21, "700 to 1350 nm": 7.3}, "mean_interband_ε2_from_800_to_2500_nm": 20}, "ground_state": {"method": "r²SCAN", "program": "dft", "energy_above_hull_meV_per_atom": 12, "magnetic_order": "none"}, "notes_on_the_results": {"notes": ["The free electrons' plasma energy is 4.64 eV (5.2 across c and 3.2 along c). The plasmon is given for light polarised across c, where the crystal conducts best. With the transitions between bands, the lowest plasmon lies at 6.29 eV, where that polarisation's ε₁ rises through zero and ε₂, with the free electrons' part, is 1.5. By axis, the lowest plasmons are: 6.29 eV across c and none under 8 eV (a zero at 1.12 eV is too damped) along c.", "For light polarised across c, the ε₂ of the transitions between bands is already over 1 at 0.3 eV, the lowest energy that is looked at, so no onset is given. A clear window, in which it stays under 1 just above the plasmon, is looked for only where the plasmon lies under 5 eV.", "At 633 nm, by axis, ε is −6.7 + 16i across c and 4.4 + 10i along c. Depending on the polarisation, it reflects 60% across c and 37% along c, a contrast of 23 points.", "The absorption of a small sphere of it in water has no strong, clear peak between 0.5 and 5 eV, but rises to 129 μm² per μm³ by 5 eV. The sphere's plasmon needs ε₁ near −3.5 and a small ε₂.", "From 1.12 eV to 4.85 eV, ε₁ is negative for one polarisation and positive for another, and that is the widest of several such stretches. But to count as hyperbolic it has to be larger in size than ε₂ in both, and no such range is 0.05 eV wide. Within that stretch it comes nearest at 1.46 eV, where ε is −12 + 17i across c and 5.1 + 7.0i along c."]}, "run_times": {"this_property": ["r²SCAN single point with independent-particle optics (4 atoms, 700 k-points, 175-point k-mesh for the optics, 65 bands, k·p interpolation between the k-points): 40 s on 4 vCPUs (AMD EPYC)."]}}